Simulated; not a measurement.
{"formula": "RuGa2", "space_group": "Fddd", "property": "lattice thermal conductivity", "of": {"temperature_K": 300}, "method": {"name": "the phonons' Boltzmann equation with three-phonon, four-phonon and isotope scattering, and wave-like tunnelling between branches, on forces from r²SCAN", "program": "The DFT code, phono3py 4.13 and FourPhonon 1.3, with our own scripts for the force constants", "known_error": "In our test of r²SCAN near 300 K on 44 crystals that are bonded in three dimensions, it lay typically 13% above single crystals' measured values and 50% above polycrystals', and one in ten was off by a factor of 2."}, "notes": ["The conductivity is a mean over directions, for the perfect lattice as it is at 0 K, whether or not that survives to this temperature.", "The force constants were fitted to the forces in 156 randomly displaced supercells, without the long-range forces of Born charges, for which the crystal's gap in r²SCAN is too narrow.", "The strongest bonds set the cubic forces' share, which says little of a loosely held atom.", "The carriers' medians are weighted by the heat that each mode carries, and that of the free path needn't be the product of the other two. These medians follow whichever modes still carry the heat, so more scattering can raise them.", "Branches are counted from the lowest at each wavevector.", "The phonons' mesh has 2,156 wavevectors, and a listed mode's share of the heat is that of all its equivalent wavevectors together. The modes nearest Γ also stand for the longer waves that the mesh misses, so their shares, and those of the lowest frequencies, depend on the mesh.", "Tunnelling between branches is in the conductivity, and is left out of the shares of the heat and of the medians.", "The grains' walls are taken to scatter every phonon. The values by axis within one grain have the bulk crystal's tunnelling.", "Wavevectors q are in the reciprocal axes of the conventional cell.", "The remaining notes are on the crystal's structure and ground state.", "In an intermetallic compound, boride, carbide or silicide of a transition metal, the gap in r²SCAN can be too wide as well as too narrow."], "values": {"conductivity_W_per_m_K": 7.6, "conductivity_by_axis_W_per_m_K": {"a": 6.3, "b": 6.0, "c": 10}, "isotopically_pure_conductivity_W_per_m_K": 7.8, "conductivity_in_100_nm_grains_W_per_m_K": 5.3, "conductivity_by_axis_within_one_100_nm_grain_W_per_m_K": {"a": 4.7, "b": 4.0, "c": 7.2}, "frequency_below_which_heat_is_carried_in_100_nm_grains_cm-1": {"50%": 114, "90%": 204}, "percent_of_heat_by_the_lowest_three_branches_in_100_nm_grains": 50, "lattice_thermal_diffusivity_mm2_per_s": 2.7, "isochoric_heat_capacity_MJ_per_m3_K": 2.77, "heat_carriers": {"median_free_path_nm": 21, "median_speed_km_per_s": 2.7, "median_lifetime_ps": 6.6, "percent_of_heat_capacity_that_carries_half_the_heat": 1.5}, "frequency_below_which_heat_is_carried_cm-1": {"50%": 82, "90%": 195}, "percent_of_heat_by_frequency_cm-1": {"0 to 25": 10, "25 to 50": 21, "50 to 75": 14, "75 to 100": 13, "100 to 125": 9, "125 to 150": 8, "150 to 175": 9, "175 to 200": 9, "200 to 225": 4, "over 225": 4}, "percent_of_heat_by_branch": {"1": 22, "2": 17, "3": 24, "4": 6, "5": 3, "6": 4, "7 to 18": 24}, "modes_that_carry_the_most_heat": [{"branch": 1, "at": "q = (0, 1/7, 0)", "equivalent_wavevectors": 2, "frequency_cm-1": 16, "speed_km_per_s": 2.7, "lifetime_ps": 380, "percent_of_heat": 3.2}, {"branch": 1, "at": "q = (0, 0, 1/7)", "equivalent_wavevectors": 2, "frequency_cm-1": 15, "speed_km_per_s": 2.8, "lifetime_ps": 380, "percent_of_heat": 3.0}, {"branch": 3, "at": "q = (0, 1/7, 1/7)", "equivalent_wavevectors": 4, "frequency_cm-1": 44, "speed_km_per_s": 5.6, "lifetime_ps": 47, "percent_of_heat": 2.8}, {"branch": 3, "at": "q = (0, 0, 1/7)", "equivalent_wavevectors": 2, "frequency_cm-1": 35, "speed_km_per_s": 6.3, "lifetime_ps": 62, "percent_of_heat": 2.5}, {"branch": 3, "at": "q = (1/11, 1/7, 1/7)", "equivalent_wavevectors": 8, "frequency_cm-1": 57, "speed_km_per_s": 5.5, "lifetime_ps": 16, "percent_of_heat": 1.7}, {"branch": 3, "at": "q = (1/11, 0, 1/7)", "equivalent_wavevectors": 4, "frequency_cm-1": 51, "speed_km_per_s": 5.8, "lifetime_ps": 21, "percent_of_heat": 1.5}, {"branch": 1, "at": "q = (1/11, 1/7, 0)", "equivalent_wavevectors": 4, "frequency_cm-1": 28, "speed_km_per_s": 3.3, "lifetime_ps": 62, "percent_of_heat": 1.4}, {"branch": 2, "at": "q = (1/11, 0, 0)", "equivalent_wavevectors": 2, "frequency_cm-1": 23, "speed_km_per_s": 3.5, "lifetime_ps": 81, "percent_of_heat": 1.3}], "heat_capacity_weighted_anharmonic_linewidth_percent_of_frequency": 1.1, "cubic_forces_at_classical_thermal_displacements_percent_of_harmonic": 14, "four_phonon_percent_of_heat_carrying_phonons_scattering": 7, "tunnelling_percent_of_conductivity": 3}, "structure": {"origin_choice": 2, "cell": {"a": 4.726, "b": 8.186, "c": 8.682}, "sites": [["Ru", "8a", 0.125, 0.125, 0.125], ["Ga", "16f", 0.125, 0.4556, 0.125]], "relaxed_in": "r²SCAN", "starting_structure": "a calculated one from the Materials Project"}, "measured": ["The measured thermal conductivity of the lattice is about 7 W/(m K), at 95% of full density, at room temperature, by the laser flash method, on a polycrystal (Takagiwa et al., Materials Transactions, 2010).", "Defects scatter too, so a real sample's value tends to lie below a perfect crystal's."], "ground_state": {"method": "r²SCAN", "program": "dft", "energy_above_hull_meV_per_atom": 0, "magnetic_order": "none"}, "notes_on_the_results": {"notes": ["The conductivity would be 8% higher without four-phonon scattering, and unchanged in the relaxation-time approximation.", "Our own correction for the longest sound waves, which phono3py's mesh samples poorly, gives 10% of the conductivity.", "Tunnelling isn't calculated again for the mean values without four-phonon scattering, with one isotope of each element and in grains, but is held at 0.26 W/(m K).", "By the fitted force constants, the lowest optical mode at Γ is 80 cm⁻¹, with 76% of its kinetic energy on Ga and 24% on Ru; and the lowest mode of the waves that double the cell, at the zone-boundary point q = (0, 0, 1), is 84 cm⁻¹, with 84% of its kinetic energy on Ga and 16% on Ru.", "A separate calculation of its harmonic spectrum, by frozen waves, found no imaginary mode at its own wavevectors."]}, "run_times": {"this_property": ["Drawing of randomly displaced supercells: 1 s on 4 vCPUs (Intel Xeon).", "r²SCAN single point, 146 runs: from 9 s (18 atoms, 72 k-points) to 52 s (30 atoms, 72 k-points) on 16 vCPUs (AMD EPYC), summing to 46 min.", "r²SCAN single point, 14 runs (18 atoms): from 24 s (48 k-points) to 32 s (60 k-points) on 4 vCPUs (AMD EPYC), summing to 6.2 min.", "phono3py and FourPhonon, phonon Boltzmann transport with three-phonon scattering and randomly sampled four-phonon processes, after a fit of force constants to given forces (6 atoms, 2,156 three-phonon q-points): 5.4 min on 16 vCPUs (AMD EPYC).", "Together these used 14 vCPU-hours."]}}